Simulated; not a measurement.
{"formula": "CeNi2Al3", "space_group": "P6/mmm", "property": "relaxed structure and ground state", "method": {"name": "optB88-vdW", "program": "VASP 6.6.1", "in_general": "The crystal is relaxed with density functional theory in VASP, a plane-wave PAW code, using optB88-vdW, a nonlocal van der Waals functional, with spin. DFT starts from a learned potential's guess (PET-MAD or PET-OMat) where that lies near the starting structure, and from the starting structure too where the guess goes far. A few collinear magnetic orders are tried wherever a moment survives, and the relaxation keeps the starting symmetry unless such an order lowers it. All this is at 0 K, for perfectly ordered crystals, without zero-point energy, spin–orbit coupling or a Hubbard U. VASP gives the energies, forces and stresses, and our own optimiser moves the atoms and the cell, with the stress corrected for the finite cutoff."}, "notes": ["Ce's 4f electrons are in the valence. Functionals often place such levels poorly, and we haven't tested optB88-vdW on them."], "structure": {"cell": {"a": 5.293, "c": 4.029}, "sites": [["Ce", "1a", 0, 0, 0], ["Ni", "2c", "1/3", "2/3", 0], ["Al", "3g", 0.5, 0, 0.5]], "relaxed_in": "optB88-vdW", "starting_structure": "a calculated one from the Materials Project", "before_relaxation": {"space_group": "P6/mmm", "cell": {"a": 5.25, "c": 4.016}, "sites": [["Ce", "1a", 0, 0, 0], ["Ni", "2c", "1/3", "2/3", 0], ["Al", "3g", 0.5, 0, 0.5]]}}, "values": {"volume_Å3_per_atom": 16.29, "density_g_per_cm3": 5.75, "formation_energy_eV_per_atom": -0.619, "band_gap_eV": 0.0, "magnetic_order": "none"}, "notes_on_the_results": {"notes": ["Relaxed CeNi₂Al₃: space group P6/mmm, 6 atoms in the primitive cell, 16.29 Å³ per atom, 5.75 g/cm³", "Neighbours: Ce has 6 Ni at 3.06 Å and 12 Al at 3.33 Å. Ni has 6 Al at 2.53 Å, 3 Ni at 3.06 Å and 3 Ce at 3.06 Å. Al has 4 Ni at 2.53 Å, 4 Al at 2.65 Å and 4 Ce at 3.33 Å [icosahedron].", "Formation energy: −0.619 eV per atom, from fcc Ce (space group Fm-3m), ferromagnetic fcc Ni (space group Fm-3m) and fcc Al (space group Fm-3m).", "Magnetism: no moments. No lower state came from starting with parallel or opposed spins. The first, coarse run had moments, which died in the relaxation.", "Band gap (optB88-vdW): none, so it is a metal. The density of states at the Fermi level, averaged over about 0.1 eV, is 0.93 per eV per atom."]}, "run_times": {"this_calculation": ["VASP, optB88-vdW single point, 14 runs: from 73 s (6 atoms, 288 k-points, light settings) to 46 min (12 atoms, 144 k-points, spin-polarised, light settings) on 16 vCPUs, summing to 2.0 h.", "The learned potential PET-OMat, finite-difference Hessian to precondition DFT's relaxation, 5 runs: from 9 s (6 atoms) to 15 s (12 atoms) on 4 vCPUs, summing to 60 s.", "VASP, optB88-vdW relaxation, 5 runs: from 13 min (6 atoms, 640 k-points, 3 steps) to 2.7 h (12 atoms, 108 k-points, spin-polarised, 9 steps) on 16 vCPUs, summing to 5.5 h.", "VASP, optB88-vdW single point with band energies (6 atoms, 640 k-points, bands at 116 k-points): 3.4 min on 16 vCPUs (AMD EPYC).", "Together these used 120 vCPU-hours."]}}